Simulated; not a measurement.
{"formula": "Sc2Mn3Ru", "space_group": "P6_3/mmc", "property": "electric field gradients and quadrupole couplings", "method": {"name": "r²SCAN", "program": "dft", "known_error": "In our tests on 74 crystals, none a known magnet or with a U, 83 quadrupole couplings lay typically 10% from the measured ones, but small ones can be far off, and in four salts with nearly degenerate d orbitals Fe's Mössbauer splittings were mostly 1.6 to 3 times too large."}, "notes": ["The gradients are for atoms at rest. Vzz is the tensor's principal value of largest size. A coupling is the size of eQVzz/h, for the isotope's tabulated quadrupole moment Q (Stone, IAEA, INDC(NDS)-0833, 2021).", "The remaining notes are on the crystal's structure and ground state.", "A non-collinear magnetic order, of which none was calculated, may be lower.", "r²SCAN can give a metal moments that are too large, or that the real one lacks, and can choose the wrong order.", "r²SCAN's large moments on Mn made several metals' volumes over 5% too large in our tests."], "caution": "Some of these results are doubtful; see the notes after them.", "structure": {"cell": {"a": 5.121, "c": 8.595}, "sites": [["Sc", "4f", "1/3", "2/3", 0.0616], ["Mn", "6h", 0.8302, 0.6604, 0.25], ["Ru", "2a", 0, 0, 0]], "relaxed_in": "r²SCAN", "starting_structure": "a calculated one from the Alexandria database"}, "values": {"sites": {"Sc": {"Vzz_1e21_V_per_m2": -0.38, "asymmetry": 0.11, "Vzz_axis": "at 36° to its shortest bond (to Ru)", "isotope": "45Sc", "quadrupole_coupling_size_MHz": 2.04, "highest_NQR_line_MHz": 0.437}, "Mn": {"Vzz_1e21_V_per_m2": -3.7, "asymmetry": 0.78, "isotope": "55Mn", "quadrupole_coupling_size_MHz": 29.5, "highest_NQR_line_MHz": 8.09}, "Ru": {"Vzz_1e21_V_per_m2": -6.55, "asymmetry": 0.95, "isotope": "101Ru", "quadrupole_coupling_size_MHz": 72.9, "highest_NQR_line_MHz": 19.4}}}, "ground_state": {"method": "r²SCAN", "program": "dft", "energy_above_hull_meV_per_atom": 3, "magnetic_order": "antiferromagnetic", "kind_of_order_is_decided_in_this_method": false}, "notes_on_the_results": {"notes": ["Among the atoms of Sc, Vzz lies along 2 different directions.", "At Mn and Ru, a coarser mesh of k-points may change the gradient by up to a quarter, or by 0.04 × 10²¹ V/m² where it is small.", "The gradients are those of the magnetic state, whose order, uneven filling of the orbitals or slight distortion can give a site a gradient or an asymmetry that the structure's symmetry forbids. Where it makes a site's atoms differ, the largest is given. Vzz runs from −3.70 to +3.18 at Mn. An NQR line leaves out the hyperfine field of that order, which would split it.", "Where the asymmetry is near 1, Vzz's sign and axis say little.", "The remaining notes are on the crystal's structure and ground state.", "The magnetic order is undecided, since the lowest states are too close to rank with confidence.", "In its magnetic order, a distortion strains the crystal by up to 2.7% and shifts atoms by up to 0.08 Å, which is averaged out in the structure that is given."]}, "run_times": {"this_property": ["r²SCAN single point with electric field gradients, 2 runs (12 atoms, spin-polarised): 41 s (500 k-points) and 2.7 min (960 k-points) on 16 vCPUs."]}}